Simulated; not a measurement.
{"formula": "Li3TaO4", "space_group": "P2/c", "property": "relaxed structure and formation energy", "method": {"name": "r²SCAN", "program": "dft", "known_error": "On oxides and halides in our tests, it missed measured formation enthalpies by 0.07 eV per atom and volumes by 1% on average. Its competing phases and elements may have used one too. Put on one zero, their energies agreed within 0.13 meV per atom in nine of ten, but about one magnetic run in fifty ended in another state."}, "notes": ["A learned potential took the relaxation's first steps, and DFT finished it. No distortion of lower symmetry was looked for, except any that an order of spins or orbitals brings, so the crystal may be unstable against one.", "The values with spin–orbit coupling rest on a further run, with no atom moved. All the others leave it out.", "The hull is built from a list of measured and predicted phases of these elements, in the same method. Most of those were relaxed by a learned potential and then loosely by DFT, which in a few left the potential's cell as it was.", "In our tests the cohesive energies of 22 transition metals missed by 0.4 eV per atom on average, and a compound carries its elements' errors in proportion.", "A label such as Li1 counts that element's sites, in the structure's order.", "A crystal with this formula and space group has been made, but this one began from another, predicted structure, and needn't have the same arrangement of atoms.", "The formation energy is relative to bcc Li, bcc Ta and O₂ molecules.", "In a wide-gap oxide of Ti, V, Nb, Ta, Mo or W, the gap in r²SCAN is typically 0 to 15% below the measured edge of absorption, by our tests."], "caution": "Some of these results are doubtful; see the notes after them.", "structure": {"cell": {"a": 5.106, "b": 6.03, "c": 5.107, "beta": 108.66}, "sites": [["Li", "2e", 0, 0.082, 0.25], ["Li", "2e", 0, 0.6318, 0.25], ["Li", "2f", 0.5, 0.8753, 0.25], ["Ta", "2f", 0.5, 0.3444, 0.25], ["O", "4g", 0.2569, 0.1366, 0.019], ["O", "4g", 0.276, 0.3921, 0.4997]], "relaxed_in": "r²SCAN", "before_relaxation": {"source": "a calculated one from the Open Quantum Materials Database", "space_group": "P2/c", "cell": {"a": 5.128, "b": 6.002, "c": 5.138, "beta": 109.36}, "sites": [["Li", "2e", 0, 0.0929, 0.25], ["Li", "2e", 0, 0.6353, 0.25], ["Li", "2f", 0.5, 0.8747, 0.25], ["Ta", "2f", 0.5, 0.3443, 0.25], ["O", "4g", 0.2559, 0.1347, 0.0161], ["O", "4g", 0.2731, 0.39, 0.4971]]}}, "values": {"formation_energy_eV_per_atom": -2.708, "energy_above_hull_meV_per_atom": 0, "cohesive_energy_eV_per_atom": 5.71, "band_gap_eV": 5.03, "gap_is_direct": false, "least_direct_gap_eV": 5.09, "density_g_per_cm3": 5.92, "volume_Å3_per_atom": 9.31, "magnetic_order": "none", "formation_energy_with_spin_orbit_eV_per_atom": -2.707, "band_gap_with_spin_orbit_eV": 5.01, "least_direct_gap_with_spin_orbit_eV": 5.07, "dimensions_of_bonding": 3, "is_polar": false, "nearest_neighbours_Å": {"Ta–O": 1.89, "Li–O": 2.05}, "neighbours": {"Li1": "6 O (4 at 2.05 and 2 at 2.44 Å) [LiO₆ octahedron, uneven bonds, angles 79 to 100°]", "Li2": "6 O (2 at 2.10, 2 at 2.13 and 2 at 2.19 Å) [LiO₆ octahedron, angles 83 to 97°]", "Li3": "6 O (2 at 2.12, 2 at 2.13 and 2 at 2.15 Å) [LiO₆ octahedron, angles 83 to 97°]", "Ta": "6 O (2 at 1.89, 2 at 1.99 and 2 at 2.13 Å) [TaO₆ octahedron, uneven bonds, angles 79 to 97°]", "O1": "1 Ta at 1.89 Å and 5 Li at 2.05 to 2.13 Å", "O2": "2 Ta at 1.99 and 2.13 Å and 4 Li at 2.13 to 2.44 Å"}, "shortest_distances_of_other_pairs_Å": {"Li–Li": 2.71, "Li–Ta": 2.83, "Ta–Ta": 3.17}, "lowest_mixture_of_other_formulas": [{"formula": "Li8Ta2O9", "space_group": "P-1", "share_of_atoms": 0.792, "formation_energy_eV_per_atom": -2.616, "structure_is_by_analogy": true}, {"formula": "LiTaO3", "space_group": "R3c", "share_of_atoms": 0.208, "formation_energy_eV_per_atom": -2.946, "structure_is_from": "the Materials Project"}], "energy_above_that_mixture_meV_per_atom": -23}, "measured": ["Measured on Li3TaO4 (alloy, Fm-3m): band gap 4.65 eV.", "Measured on Li3TaO4 (alloy, Fm-3m): smallest direct gap 4.95 eV (diffuse reflectance).", "Measured: volume 9.40 Å³/atom (diffraction)."], "notes_on_the_results": {"notes": ["Through its 6 O, Li1 shares edges with 10 Li and 2 Ta, and corners with 2 Li (Li–O–Li 168°) and 4 Ta. Through its 6 O, Li2 shares edges with 8 Li and 4 Ta, and corners with 4 Li (Li–O–Li 172 to 173°) and 2 Ta. Through its 6 O, Li3 shares edges with 8 Li and 4 Ta, and corners with 6 Li (Li–O–Li 168 to 173°). Through its 6 O, Ta shares edges with 10 Li and 2 Ta, and corners with 6 Li.", "Another structure of this formula, a measured one (COD 2202041) in space group C2/c, lies 2 meV per atom below the crystal, which counts as a tie, and has nearly the same volume.", "No moments survive from a start with parallel spins.", "The band gap is indirect, from a point near k = (0.08, 0.03, −0.25) to Γ. The least direct gap lies at Γ. Here k is in the reciprocal axes of the conventional cell."]}, "run_times": {"relaxation_and_ground_state": ["The learned potential PET-MAD, first guess at the structure, which DFT may not use (16 atoms): 8 s on 4 vCPUs (Intel Xeon).", "r²SCAN single point, 2 runs (16 atoms): 6 s (40 k-points) and 8 s (60 k-points, spin-polarised) on 4 vCPUs.", "r²SCAN single point (16 atoms, 280 k-points): 8 s on 16 vCPUs (AMD EPYC).", "r²SCAN relaxation (16 atoms, 60 k-points, 5 steps): 5 s on 16 vCPUs (AMD EPYC).", "r²SCAN single point with band energies (16 atoms, 60 k-points, bands at 121 k-points): 5 s on 16 vCPUs (AMD EPYC).", "r²SCAN single point with band energies, 2 runs (16 atoms, 60 k-points): 7 s (bands at 32 k-points) and 10 s (bands at 17 k-points) on 4 vCPUs (AMD EPYC).", "r²SCAN+SOC single point with band energies (16 atoms, 40 k-points, bands at 14 k-points): 7 s on 16 vCPUs (AMD EPYC).", "Together these used 9.3 vCPU-minutes."]}}